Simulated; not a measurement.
{"formula": "Pd2MnSn", "space_group": "Fm-3m", "property": "an error bar on a formation energy", "method": {"name": "BEEF-vdW's ensemble, starting from the crystal as relaxed in r²SCAN", "program": "VASP 6.6.1", "settings": {"compare": "elements"}, "run_in": "BEEF-vdW", "as_run": ["Energies in BEEF-vdW, by VASP. Each spread is one standard deviation over its ensemble of functionals, with the structures and densities held.", "The crystal was relaxed again in BEEF-vdW, from its ground state's magnetic order, and its volume grew by 4.5%."], "by_quantity": ["formation energy: BEEF-vdW, with its ensemble's spread"], "in_general": "The crystal, its elements and competing phases are relaxed in BEEF-vdW, a trained functional with an ensemble of variants (Wellendorff et al., 2012). Of our 124 nonmagnetic compounds, 65% had a measured enthalpy within one spread. BEEF-vdW's formation enthalpies were 0.18 eV per atom too shallow for insulators, 0.12 for carbides, nitrides and borides, and about right for intermetallics. The spread misses errors that all variants share, as in NiO. VASP gives the energies, their parts, forces and stresses, and ASE makes the ensemble's members from the parts. Our own scripts step the structures to their minima, take differences between phases, and work out the members' spread and shares."}, "notes": ["Energies in BEEF-vdW, by VASP. Each spread is one standard deviation over its ensemble of functionals, with the structures and densities held.", "It wasn't set against any competing phase.", "All the ensemble's functionals are GGAs, so its spread leaves out what a U or exact exchange would do to d or f electrons with moments. Our 124 test compounds had no moments."], "structure": {"cell": {"a": 6.39}, "sites": [["Pd", "8c", 0.25, 0.25, 0.25], ["Mn", "4a", 0, 0, 0], ["Sn", "4b", 0.5, 0.5, 0.5]], "relaxed_in": "r²SCAN", "starting_structure": "a measured one from the Crystallography Open Database"}, "values": {"formation_energy_in_BEEF-vdW_in_eV_per_atom": -0.437, "spread_of_the_formation_energy_over_BEEF-vdW's_ensemble_in_eV_per_atom": 0.152}, "notes_on_the_results": {"notes": ["The crystal was relaxed again in BEEF-vdW, from its ground state's magnetic order, and its volume grew by 4.5%.", "Formation energy: −0.437 eV per atom, with a spread of 0.152, from fcc Pd (space group Fm-3m, ferromagnetic in BEEF-vdW, unlike the real metal), α-Mn (space group I-43m, taken as ferrimagnetic, unlike the real metal) and grey Sn (space group Fd-3m)."], "on_the_method": {"uncertainty_of_the_calculation": {"formation energy": "0.15 eV per atom"}}}, "run_times": {"this_calculation": ["VASP, BEEF-vdW single point (4 atoms, 4×4×4 k-mesh, spin-polarised, light settings): 25 s on 16 vCPUs (Intel Xeon).", "The learned potential PET-OMat, finite-difference Hessian to precondition DFT's relaxation, 2 runs (4 atoms): 7 to 10 s each on 4 vCPUs (AMD EPYC).", "VASP, BEEF-vdW relaxation, 2 runs (4 atoms, spin-polarised): 3.4 min (7×7×7 k-mesh, 4 steps) and 5.0 min (12×12×12 k-mesh, 3 steps) on 16 vCPUs (Intel Xeon).", "VASP, BEEF-vdW single point with its error ensemble, 3 runs: from 30 s (2 atoms, 11×11×11 k-mesh) to 2.3 min (4 atoms, 12×12×12 k-mesh, spin-polarised) on 16 vCPUs (AMD EPYC), summing to 3.6 min.", "VASP, BEEF-vdW single point with its error ensemble (29 atoms, 6×6×6 k-mesh, spin-polarised): 30 min on 32 vCPUs (AMD EPYC).", "Together these used 19 vCPU-hours."]}}